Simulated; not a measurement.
{"formula": "Li2HfF6", "space_group": "P-31m", "property": "Bader charges", "method": {"name": "r²SCAN, with Bader's analysis of the density", "program": "our DFT code", "known_error": "In our tests on over 100 crystals, our DFT code's and VASP's mean charges of an element differed by 0.01 e in the median, and by about 0.3 e at most, in perchlorates, where our DFT code's match a calculation with all the electrons."}, "notes": ["A Bader charge is not an oxidation state: in a salt it's usually smaller, and in an alloy it also counts how the atoms share the space.", "Our own script averages the atoms' charges, and gives any maximum of the density on a bond between two like atoms of a non-metal or metalloid to those atoms.", "The values leave out spin–orbit coupling.", "The remaining notes are on the crystal's structure and ground state.", "The gap of a halide in r²SCAN is typically 25 to 35% too narrow, by our tests."], "caution": "The crystal's structure or ground state is in some doubt; see the notes after the results.", "structure": {"cell": {"a": 4.942, "c": 4.62}, "sites": [["Li", "2c", "1/3", "2/3", 0], ["Hf", "1b", 0, 0, 0.5], ["F", "6k", 0.3293, 0, 0.2442]], "relaxed_in": "r²SCAN", "starting_structure": "a measured one from the Crystallography Open Database"}, "values": {"mean_charges_e": {"Li": 0.92, "Hf": 2.93, "F": -0.8}, "mean_basin_volumes_Å3": {"Li": 2.9, "Hf": 9.7, "F": 13.7}}, "ground_state": {"method": "r²SCAN", "program": "our DFT code", "energy_above_hull_meV_per_atom": 0, "magnetic_order": "none"}, "notes_on_the_results": {"notes": ["The remaining notes are on the crystal's structure and ground state.", "Learned potentials relaxed some other structures of this formula and put them higher, and DFT didn't calculate them, so one may still be lower."]}, "run_times": {"this_property": ["Our DFT code, r²SCAN single point with Bader charges (9 atoms, 8×8×8 k-mesh): 8 s on 4 vCPUs (AMD EPYC)."]}}